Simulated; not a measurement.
{"material": "Au(001) on Sc₂O₃(110) (bixbyite structure)", "family": "metal films on oxides and halides", "design": {"metal": "Au(001)", "substrate": "Sc2O3(110)"}, "interface": "Au(001) on Sc₂O₃(110) (bixbyite structure)", "metal_structure": "fcc", "model": "A clean film on a clean face, at 0 K. It is strained to a common cell with at least six of its atoms to a layer, and never to a smaller one or a multiple of that, even where the two lattices match, so it usually meets the face at many different sites. The work of adhesion is the work to part them, or twice the metal's surface energy if that is less. The contact angle follows from it by the Young–Dupré equation.", "method": "r²SCAN+rVV10 with PAW at 450 eV, in the DFT code. The learned potential PET-MAD searched for the face's reconstruction and the film's placing, and DFT relaxed the lowest that it found, with the ceramic's lower half held and the film's outer layers rigid. There is no dipole correction. Each material's crystal and surface energy, and an insulator's band edges, were calculated once beforehand, and aren't among this design's timed runs.", "check_against_measurements": {"summary": "The work of adhesion was compared with published wetting, mostly read at second hand (Harding 1970, Ogino 1973, Li 1992, Gladkikh 2015, and others). Nearly all is of liquid drops, whose works were divided by 0.78, the median ratio of the liquids' measured tensions to the calculated surface energies. On 46 pairs, changes were 0.73 J/m² off, against 0.84 for predicting none, but changes of substrate alone were no better than predicting none, and Fe, Co and Ni on silica came out about 1 J/m² too low. So the least change is supported only for a change of metal. A single contact angle, fitted to all pairs, does better, at 0.60. Pairs that reacted in the laboratory were left out, though some are allowed here, such as Ti on MgO. The angle was not scored, and the height and the barrier are unchecked. Three pairs that were found later, on Y₂O₃ and BaTiO₃, were missed by 0.4 to 0.6 J/m², and leave those figures nearly as they are. Only 16 of the listed crystals were compared, so the rest are unchecked, as are films of Sb, Bi and compounds.", "properties": {"work of adhesion": {"bar": "missed, with an error in a change of 0.73 J/m² where at most 0.45 was allowed, and 73% of signs right where 80% were needed", "least_change_taken_as_resolved": "0.8 J/m²"}}, "failed": {"a work of adhesion's change between two substrates": "an error in a change of 0.68 J/m², against a bar of 0.45 and 0.60 for predicting no change"}}, "work_of_adhesion_J_per_m2": 0.93, "work_to_part_J_per_m2": 0.93, "work_to_part_before_sides_relax_J_per_m2": 1.12, "work_to_part_by_PET_MAD_J_per_m2": 0.51, "contact_angle_degrees": 109, "metal_surface_energy_J_per_m2": 1.39, "ceramic_surface_energy_mean_of_both_faces_J_per_m2": 1.65, "first_layer_above_highest_ceramic_atom_angstrom": 2.19, "first_layer_to_nearest_ceramic_atom": {"Au–Sc": {"least_angstrom": 2.76, "mean_angstrom": 3.17}, "Au–O": {"least_angstrom": 2.18, "mean_angstrom": 2.88}}, "area_angstrom2": 136.2, "film_principal_strains": [0.06, -0.0448], "angle_as_laid_between_film_shortest_in_plane_bond_and_face_shortest_repeat_degrees": 29.5, "k_mesh": [3, 2, 1], "electron_barrier_with_HSE06_edges_eV": 3.09, "ceramic_HSE06_gap_on_its_mesh_eV": 5.7, "barrier_range_over_the_middle_atoms_eV": 0.3, "barrier_definition": "The bulk's HSE06 conduction edge, lined up on the electrostatic potential at the slab's middle atoms, less the slab's r²SCAN+rVV10 Fermi level. The range is the span of those atoms' line-ups. That span is between single sites of a thin, relaxed slab, and isn't the mean's error. In 101 test designs the innermost atoms alone moved the mean by at most about 0.25 eV.", "bulk_HSE06_and_r2SCAN_edges_seconds_on_16_CPUs": 738, "structure_relaxed_by_PET_MAD": {"cell_angstrom": [[8.498, 0.0, 0.0], [2.833, 16.025, 0.0], [0.0, 0.0, 32.127]], "elements": ["Sc", "Sc", "O", "O", "O", "O", "O", "O", "Sc", "Sc", "Sc", "Sc", "O", "O", "O", "O", "O", "O", "Sc", "Sc", "O", "O", "Sc", "Sc", "O", "O", "O", "O", "Sc", "Sc", "Sc", "Sc", "O", "O", "O", "O", "Sc", "Sc", "O", "O", "Sc", "Sc", "O", "O", "O", "O", "O", "O", "Sc", "Sc", "Sc", "Sc", "O", "O", "O", "O", "O", "O", "Sc", "Sc", "O", "O", "Sc", "Sc", "O", "O", "O", "O", "Sc", "Sc", "Sc", "Sc", "O", "O", "O", "O", "Sc", "Sc", "O", "O", "Sc", "Sc", "O", "O", "O", "O", "O", "O", "Sc", "Sc", "Sc", "Sc", "O", "O", "O", "O", "O", "O", "Sc", "Sc", "O", "O", "Sc", "Sc", "O", "O", "O", "O", "Sc", "Sc", "Sc", "Sc", "O", "O", "O", "O", "Sc", "Sc", "O", "O", "Sc", "Sc", "O", "O", "O", "O", "O", "O", "Sc", "Sc", "Sc", "Sc", "O", "O", "O", "O", "O", "O", "Sc", "Sc", "O", "O", "Sc", "Sc", "O", "O", "O", "O", "Sc", "Sc", "Sc", "Sc", "O", "O", "O", "O", "Sc", "Sc", "O", "O", "Au", "Au", "Au", "Au", "Au", "Au", "Au", "Au", "Au", "Au", "Au", "Au", "Au", "Au", "Au", "Au", "Au", "Au", "Au", "Au", "Au", "Au", "Au", "Au", "Au", "Au", "Au", "Au", "Au", "Au", "Au", "Au", "Au", "Au", "Au", "Au", "Au", "Au", "Au", "Au", "Au", "Au", "Au", "Au", "Au", "Au", "Au", "Au", "Au", "Au", "Au", "Au", "Au", "Au", "Au", "Au", "Au", "Au", "Au", "Au", "Au", "Au", "Au", "Au"], "positions_angstrom": [[1.056, 5.086, 5.617], [6.721, 13.098, 5.617], [5.356, 1.201, 5.5], [2.523, 9.213, 5.5], [4.778, 6.732, 5.508], [10.444, 14.744, 5.508], [8.932, 7.026, 5.58], [6.099, 15.039, 5.58], [4.031, 2.662, 5.794], [9.697, 10.674, 5.794], [6.845, 6.725, 5.796], [4.013, 14.737, 5.796], [0.856, 0.672, 5.874], [6.522, 8.684, 5.874], [7.66, 4.728, 5.83], [4.827, 12.741, 5.83], [2.112, 3.327, 5.669], [7.778, 11.339, 5.669], [7.277, 0.722, 5.96], [4.444, 8.734, 5.96], [4.845, 3.979, 7.0], [10.511, 11.991, 7.0], [1.596, 7.855, 7.01], [7.261, 15.867, 7.01], [2.138, 5.746, 7.156], [7.804, 13.758, 7.156], [7.808, 2.316, 7.304], [4.976, 10.328, 7.304], [4.238, 5.977, 7.326], [9.903, 13.99, 7.326], [1.361, 2.012, 7.245], [7.027, 10.024, 7.245], [3.474, 1.665, 7.42], [9.14, 9.677, 7.42], [6.303, 6.198, 7.683], [3.47, 14.211, 7.683], [6.873, 4.112, 7.621], [4.04, 12.124, 7.621], [3.655, 7.965, 7.674], [9.321, 15.977, 7.674], [4.021, 3.147, 8.888], [9.687, 11.16, 8.888], [0.818, 0.73, 8.933], [6.483, 8.743, 8.933], [9.319, 7.304, 8.915], [6.487, 15.316, 8.915], [1.894, 3.238, 8.996], [7.559, 11.25, 8.996], [1.614, 5.288, 9.134], [7.28, 13.3, 9.134], [7.296, 1.279, 9.107], [4.464, 9.291, 9.107], [8.089, 4.862, 9.195], [5.256, 12.874, 9.195], [3.776, 5.174, 9.267], [9.442, 13.186, 9.267], [6.062, 3.002, 9.269], [3.229, 11.015, 9.269], [7.292, 6.878, 9.362], [4.459, 14.89, 9.362], [6.336, 0.096, 10.507], [3.503, 8.108, 10.507], [1.61, 1.864, 10.559], [7.275, 9.876, 10.559], [3.761, 2.042, 10.587], [9.427, 10.054, 10.587], [6.078, 5.863, 10.77], [3.245, 13.876, 10.77], [7.081, 16.023, 10.808], [9.914, 8.01, 10.808], [7.076, 4.009, 10.836], [4.243, 12.021, 10.836], [8.086, 2.149, 10.91], [5.254, 10.161, 10.91], [1.897, 5.97, 11.083], [7.562, 13.982, 11.083], [4.046, 6.153, 11.085], [9.712, 14.165, 11.085], [7.829, 7.912, 11.157], [4.996, 15.924, 11.157], [6.882, 1.145, 12.332], [4.042, 9.158, 12.319], [8.095, 4.982, 12.414], [5.25, 13.005, 12.416], [1.904, 2.798, 12.428], [7.557, 10.831, 12.406], [6.081, 3.13, 12.491], [3.236, 11.15, 12.476], [6.883, 6.713, 12.57], [4.049, 14.735, 12.579], [4.045, 2.709, 12.597], [9.702, 10.733, 12.582], [3.764, 4.765, 12.657], [9.419, 12.79, 12.67], [4.846, 0.716, 12.735], [2.013, 8.729, 12.72], [4.849, 7.28, 12.732], [10.511, 15.295, 12.734], [1.62, 4.858, 12.85], [7.273, 12.883, 12.854], [4.876, 16.008, 14.005], [7.7, 7.996, 13.984], [7.298, 3.847, 14.068], [4.441, 11.868, 14.063], [7.83, 1.765, 14.08], [4.975, 9.791, 14.05], [2.183, 6.32, 14.266], [7.818, 14.347, 14.281], [1.426, 2.0, 14.311], [7.068, 10.015, 14.277], [4.258, 5.993, 14.297], [9.902, 14.022, 14.304], [6.337, 5.658, 14.36], [3.49, 13.684, 14.368], [3.522, 2.23, 14.604], [9.158, 10.236, 14.555], [4.045, 0.145, 14.556], [9.704, 8.138, 14.518], [0.832, 4.006, 14.661], [6.478, 12.019, 14.648], [6.865, 7.115, 15.792], [4.02, 15.117, 15.822], [3.701, 4.712, 15.948], [9.308, 12.737, 15.928], [6.499, 3.26, 15.914], [3.609, 11.27, 15.887], [4.747, 7.229, 15.908], [10.397, 15.254, 15.93], [7.294, 1.264, 16.096], [4.415, 9.261, 16.04], [1.68, 5.28, 16.157], [7.286, 13.3, 16.162], [5.234, 0.866, 16.215], [2.373, 8.872, 16.152], [0.951, 1.179, 16.203], [6.558, 9.197, 16.15], [8.927, 6.986, 16.224], [6.074, 15.035, 16.273], [4.441, 2.837, 16.441], [10.034, 10.836, 16.375], [9.268, 4.035, 17.488], [6.321, 12.051, 17.452], [4.537, 5.819, 17.499], [10.128, 13.816, 17.497], [6.619, 5.981, 17.428], [3.71, 13.958, 17.44], [3.23, 1.798, 17.788], [8.808, 9.773, 17.662], [7.145, 4.027, 17.696], [4.219, 12.019, 17.688], [7.06, 15.991, 17.72], [9.878, 7.983, 17.661], [2.607, 6.387, 17.793], [8.216, 14.372, 17.819], [7.64, 1.952, 18.027], [4.716, 9.919, 17.992], [1.213, 2.171, 17.937], [6.813, 10.194, 17.861], [5.116, 3.925, 18.135], [2.153, 11.896, 18.105], [17.291, 16.025, 20.471], [12.989, 16.074, 20.381], [10.79, 17.997, 20.402], [14.979, 18.038, 20.377], [12.781, 20.09, 20.429], [10.732, 21.998, 20.342], [16.809, 20.324, 20.356], [14.588, 22.309, 20.383], [12.4, 24.258, 20.52], [17.113, 23.682, 20.238], [15.025, 25.37, 20.016], [12.889, 27.255, 20.119], [18.636, 26.076, 20.628], [16.304, 28.049, 20.579], [11.104, 14.038, 20.52], [15.183, 14.228, 20.441], [9.019, 14.014, 22.432], [13.245, 14.119, 22.538], [10.896, 16.109, 22.515], [15.194, 16.144, 22.523], [12.862, 18.1, 22.473], [10.564, 20.08, 22.425], [17.097, 18.171, 22.381], [14.825, 20.1, 22.441], [12.593, 22.087, 22.526], [16.793, 22.059, 22.517], [14.528, 24.156, 22.496], [12.218, 26.189, 22.549], [18.802, 24.028, 22.556], [16.489, 26.061, 22.522], [14.186, 28.086, 22.513], [18.427, 28.149, 22.475], [17.338, 16.102, 24.577], [13.089, 16.102, 24.577], [10.788, 18.105, 24.577], [15.037, 18.105, 24.577], [12.735, 20.108, 24.577], [10.434, 22.111, 24.577], [16.984, 20.108, 24.577], [14.683, 22.111, 24.577], [12.381, 24.114, 24.577], [16.63, 24.114, 24.577], [14.329, 26.117, 24.577], [12.027, 28.12, 24.577], [18.578, 26.117, 24.577], [16.276, 28.12, 24.577], [11.142, 14.099, 24.577], [15.391, 14.099, 24.577], [9.017, 14.099, 26.627], [13.266, 14.099, 26.627], [10.965, 16.102, 26.627], [15.214, 16.102, 26.627], [12.912, 18.105, 26.627], [10.611, 20.108, 26.627], [17.161, 18.105, 26.627], [14.86, 20.108, 26.627], [12.558, 22.111, 26.627], [16.807, 22.111, 26.627], [14.506, 24.114, 26.627], [12.204, 26.117, 26.627], [18.755, 24.114, 26.627], [16.453, 26.117, 26.627], [14.152, 28.12, 26.627], [18.401, 28.12, 26.627]]}, "structure_relaxed_by_DFT": {"cell_angstrom": [[8.498, 0.0, 0.0], [2.833, 16.025, 0.0], [0.0, 0.0, 32.127]], "elements": ["Sc", "Sc", "O", "O", "O", "O", "O", "O", "Sc", "Sc", "Sc", "Sc", "O", "O", "O", "O", "O", "O", "Sc", "Sc", "O", "O", "Sc", "Sc", "O", "O", "O", "O", "Sc", "Sc", "Sc", "Sc", "O", "O", "O", "O", "Sc", "Sc", "O", "O", "Sc", "Sc", "O", "O", "O", "O", "O", "O", "Sc", "Sc", "Sc", "Sc", "O", "O", "O", "O", "O", "O", "Sc", "Sc", "O", "O", "Sc", "Sc", "O", "O", "O", "O", "Sc", "Sc", "Sc", "Sc", "O", "O", "O", "O", "Sc", "Sc", "O", "O", "Sc", "Sc", "O", "O", "O", "O", "O", "O", "Sc", "Sc", "Sc", "Sc", "O", "O", "O", "O", "O", "O", "Sc", "Sc", "O", "O", "Sc", "Sc", "O", "O", "O", "O", "Sc", "Sc", "Sc", "Sc", "O", "O", "O", "O", "Sc", "Sc", "O", "O", "Sc", "Sc", "O", "O", "O", "O", "O", "O", "Sc", "Sc", "Sc", "Sc", "O", "O", "O", "O", "O", "O", "Sc", "Sc", "O", "O", "Sc", "Sc", "O", "O", "O", "O", "Sc", "Sc", "Sc", "Sc", "O", "O", "O", "O", "Sc", "Sc", "O", "O", "Au", "Au", "Au", "Au", "Au", "Au", "Au", "Au", "Au", "Au", "Au", "Au", "Au", "Au", "Au", "Au", "Au", "Au", "Au", "Au", "Au", "Au", "Au", "Au", "Au", "Au", "Au", "Au", "Au", "Au", "Au", "Au", "Au", "Au", "Au", "Au", "Au", "Au", "Au", "Au", "Au", "Au", "Au", "Au", "Au", "Au", "Au", "Au", "Au", "Au", "Au", "Au", "Au", "Au", "Au", "Au", "Au", "Au", "Au", "Au", "Au", "Au", "Au", "Au"], "positions_angstrom": [[1.056, 5.086, 5.617], [6.721, 13.098, 5.617], [5.356, 1.201, 5.5], [2.523, 9.213, 5.5], [4.778, 6.732, 5.508], [10.444, 14.744, 5.508], [8.932, 7.026, 5.58], [6.099, 15.039, 5.58], [4.031, 2.662, 5.794], [9.697, 10.674, 5.794], [6.845, 6.725, 5.796], [4.013, 14.737, 5.796], [0.856, 0.672, 5.874], [6.522, 8.684, 5.874], [7.66, 4.728, 5.83], [4.827, 12.741, 5.83], [2.112, 3.327, 5.669], [7.778, 11.339, 5.669], [7.277, 0.722, 5.96], [4.444, 8.734, 5.96], [4.845, 3.979, 7.0], [10.511, 11.991, 7.0], [1.596, 7.855, 7.01], [7.261, 15.867, 7.01], [2.138, 5.746, 7.156], [7.804, 13.758, 7.156], [7.808, 2.316, 7.304], [4.976, 10.328, 7.304], [4.238, 5.977, 7.326], [9.903, 13.99, 7.326], [1.361, 2.012, 7.245], [7.027, 10.024, 7.245], [3.474, 1.665, 7.42], [9.14, 9.677, 7.42], [6.303, 6.198, 7.683], [3.47, 14.211, 7.683], [6.873, 4.112, 7.621], [4.04, 12.124, 7.621], [3.655, 7.965, 7.674], [9.321, 15.977, 7.674], [4.021, 3.147, 8.888], [9.687, 11.16, 8.888], [0.818, 0.73, 8.933], [6.483, 8.743, 8.933], [9.319, 7.304, 8.915], [6.487, 15.316, 8.915], [1.894, 3.238, 8.996], [7.559, 11.25, 8.996], [1.614, 5.288, 9.134], [7.28, 13.3, 9.134], [7.296, 1.279, 9.107], [4.464, 9.291, 9.107], [8.089, 4.862, 9.195], [5.256, 12.874, 9.195], [3.776, 5.174, 9.267], [9.442, 13.186, 9.267], [6.062, 3.002, 9.269], [3.229, 11.015, 9.269], [7.292, 6.878, 9.362], [4.459, 14.89, 9.362], [6.336, 0.096, 10.507], [3.503, 8.108, 10.507], [1.61, 1.864, 10.559], [7.275, 9.876, 10.559], [3.761, 2.042, 10.587], [9.427, 10.054, 10.587], [6.078, 5.863, 10.77], [3.245, 13.876, 10.77], [7.081, 16.023, 10.808], [9.914, 8.01, 10.808], [7.076, 4.009, 10.836], [4.243, 12.021, 10.836], [8.086, 2.149, 10.91], [5.254, 10.161, 10.91], [1.897, 5.97, 11.083], [7.562, 13.982, 11.083], [4.046, 6.153, 11.085], [9.712, 14.165, 11.085], [7.829, 7.912, 11.157], [4.996, 15.924, 11.157], [6.879, 1.146, 12.326], [4.04, 9.159, 12.311], [8.097, 4.987, 12.409], [5.251, 13.01, 12.41], [1.901, 2.802, 12.424], [7.552, 10.835, 12.4], [6.078, 3.135, 12.487], [3.232, 11.154, 12.471], [6.88, 6.714, 12.564], [4.046, 14.736, 12.573], [4.045, 2.709, 12.59], [9.701, 10.735, 12.572], [3.767, 4.764, 12.658], [9.421, 12.791, 12.67], [4.845, 0.717, 12.734], [2.012, 8.729, 12.716], [4.846, 7.283, 12.734], [10.508, 15.3, 12.736], [1.624, 4.862, 12.844], [7.275, 12.886, 12.846], [4.87, 16.014, 13.996], [7.694, 8.002, 13.974], [7.303, 3.852, 14.057], [4.443, 11.872, 14.05], [7.834, 1.766, 14.068], [4.981, 9.793, 14.032], [2.183, 6.326, 14.26], [7.816, 14.353, 14.274], [1.427, 2.003, 14.299], [7.067, 10.02, 14.268], [4.258, 5.995, 14.292], [9.899, 14.027, 14.299], [6.337, 5.658, 14.355], [3.487, 13.684, 14.364], [3.516, 2.233, 14.598], [9.151, 10.242, 14.538], [4.04, 0.15, 14.554], [9.7, 8.144, 14.51], [0.836, 4.008, 14.654], [6.481, 12.021, 14.637], [6.862, 7.127, 15.78], [4.012, 15.123, 15.811], [3.702, 4.717, 15.934], [9.305, 12.746, 15.911], [6.507, 3.261, 15.897], [3.608, 11.275, 15.861], [4.742, 7.232, 15.9], [10.39, 15.261, 15.922], [7.296, 1.268, 16.076], [4.415, 9.268, 16.014], [1.678, 5.294, 16.137], [7.278, 13.306, 16.14], [5.236, 0.866, 16.205], [2.379, 8.873, 16.122], [0.946, 1.185, 16.192], [6.544, 9.198, 16.138], [8.922, 6.996, 16.21], [6.067, 15.043, 16.26], [4.459, 2.845, 16.416], [10.036, 10.841, 16.339], [9.272, 4.036, 17.46], [6.309, 12.044, 17.41], [4.538, 5.826, 17.479], [10.117, 13.824, 17.481], [6.622, 5.976, 17.404], [3.702, 13.957, 17.419], [3.237, 1.812, 17.781], [8.796, 9.784, 17.591], [7.153, 4.032, 17.68], [4.214, 12.025, 17.666], [7.05, 15.993, 17.711], [9.871, 8.005, 17.635], [2.61, 6.405, 17.773], [8.205, 14.375, 17.812], [7.637, 1.968, 18.014], [4.692, 9.931, 17.961], [1.217, 2.17, 17.912], [6.804, 10.195, 17.847], [5.125, 3.918, 18.1], [2.148, 11.897, 18.074], [17.236, 16.077, 20.384], [12.985, 16.078, 20.266], [10.759, 18.016, 20.324], [14.931, 18.088, 20.245], [12.76, 20.114, 20.326], [10.691, 22.02, 20.224], [16.836, 20.313, 20.288], [14.621, 22.302, 20.252], [12.404, 24.227, 20.449], [17.092, 23.746, 20.109], [14.964, 25.411, 19.928], [12.834, 27.275, 20.054], [18.658, 26.076, 20.551], [16.322, 28.051, 20.492], [11.122, 14.036, 20.424], [15.195, 14.211, 20.334], [9.028, 14.023, 22.288], [13.252, 14.124, 22.405], [10.897, 16.102, 22.378], [15.187, 16.153, 22.381], [12.856, 18.1, 22.335], [10.55, 20.1, 22.294], [17.079, 18.188, 22.26], [14.81, 20.103, 22.308], [12.58, 22.085, 22.381], [16.748, 22.098, 22.37], [14.518, 24.143, 22.366], [12.223, 26.163, 22.442], [18.781, 24.024, 22.423], [16.487, 26.059, 22.388], [14.19, 28.082, 22.382], [18.44, 28.149, 22.361], [17.334, 16.1, 24.386], [13.084, 16.1, 24.386], [10.783, 18.103, 24.386], [15.032, 18.103, 24.386], [12.73, 20.106, 24.386], [10.429, 22.109, 24.386], [16.98, 20.106, 24.386], [14.678, 22.109, 24.386], [12.376, 24.112, 24.386], [16.625, 24.112, 24.386], [14.324, 26.115, 24.386], [12.022, 28.118, 24.386], [18.573, 26.115, 24.386], [16.271, 28.118, 24.386], [11.137, 14.097, 24.386], [15.386, 14.097, 24.386], [9.012, 14.097, 26.436], [13.262, 14.097, 26.436], [10.96, 16.1, 26.436], [15.209, 16.1, 26.436], [12.907, 18.103, 26.436], [10.606, 20.106, 26.436], [17.156, 18.103, 26.436], [14.855, 20.106, 26.436], [12.553, 22.109, 26.436], [16.802, 22.109, 26.436], [14.501, 24.112, 26.436], [12.199, 26.115, 26.436], [18.75, 24.112, 26.436], [16.448, 26.115, 26.436], [14.147, 28.118, 26.436], [18.396, 28.118, 26.436]]}, "run_times": ["search of a film's placings with PET-MAD (224 atoms): 122 s on 16 vCPUs (AMD EPYC).", "r²SCAN+rVV10 relaxation of a slab, 5 runs (64 to 224 atoms): 114 to 987 s each on 16 vCPUs (AMD EPYC).", "r²SCAN+rVV10 levels of a slab (224 atoms): 471 s on 16 vCPUs (AMD EPYC)."]}